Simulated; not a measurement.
{"formula": "Pd6InTe2", "space_group": "P-62m", "property": "relaxed structure and formation energy", "method": {"name": "r²SCAN", "program": "dft", "known_error": "On compounds other than oxides and halides in our tests, it missed measured formation enthalpies by 0.06 eV per atom and volumes by 1.6% on average. Its competing phases and elements may have used any of our builds. Put on one zero, their energies agreed within 0.13 meV per atom in nine of ten, but about one magnetic run in fifty ended in another state."}, "notes": ["A learned potential took the relaxation's first steps, and DFT finished it. No distortion of lower symmetry was looked for, except any that an order of spins or orbitals brings, so the crystal may be unstable against one.", "The values with spin–orbit coupling rest on a further run, with no atom moved. All the others leave it out.", "The hull is built from a list of measured and predicted phases of these elements, in the same method. Most of those were relaxed by a learned potential and then loosely by DFT, which in a few left the potential's cell as it was.", "In our tests the cohesive energies of 22 transition metals missed by 0.4 eV per atom on average, and a compound carries its elements' errors in proportion.", "The states at the Fermi level are averaged over about 0.1 eV.", "A label such as Pd1 counts that element's sites, in the structure's order.", "Our list of phases has no other structure of this formula, so none was compared."], "values": {"formation_energy_eV_per_atom": -0.35, "energy_above_hull_meV_per_atom": 94, "cohesive_energy_eV_per_atom": 3.85, "band_gap_eV": 0.0, "states_at_fermi_level_per_eV_per_atom": 0.38, "unenhanced_sommerfeld_coefficient_mJ_per_K2_per_mol_of_atoms": 0.88, "density_g_per_cm3": 10.35, "volume_Å3_per_atom": 17.99, "magnetic_order": "none", "formation_energy_with_spin_orbit_eV_per_atom": -0.341, "band_gap_with_spin_orbit_eV": 0.0, "states_at_fermi_level_with_spin_orbit_per_eV_per_atom": 0.38, "dimensions_of_bonding": 3, "is_polar": false, "nearest_neighbours_Å": {"Pd–Te": 2.63, "Pd–In": 2.67}, "neighbours": {"Pd1": "1 In at 2.78 Å, 4 Te at 2.87 Å and 6 Pd (2 at 3.04 and 4 at 3.08 Å)", "Pd2": "2 Te at 2.63 Å, 2 In at 2.67 Å and 6 Pd (2 at 3.04 and 4 at 3.08 Å)", "In": "9 Pd (6 at 2.67 and 3 at 2.78 Å) [tricapped trigonal prism]", "Te": "9 Pd (3 at 2.63 and 6 at 2.87 Å)"}, "shortest_distances_of_other_pairs_Å": {"In–In": 3.68}, "lowest_mixture_of_other_formulas": [{"formula": "Pd3Te2", "space_group": "R32", "share_of_atoms": 0.556, "formation_energy_eV_per_atom": -0.398, "structure_is_from": "OQMD"}, {"formula": "Pd3In", "space_group": "I4/mmm", "share_of_atoms": 0.444, "formation_energy_eV_per_atom": -0.503, "structure_is_from": "the Materials Project"}], "energy_above_that_mixture_meV_per_atom": 94}, "structure": {"cell": {"a": 7.127, "c": 3.68}, "sites": [["Pd", "3f", 0.3895, 0, 0], ["Pd", "3g", 0.729, 0, 0.5], ["In", "1a", 0, 0, 0], ["Te", "2d", "1/3", "2/3", 0.5]], "relaxed_in": "r²SCAN", "before_relaxation": {"source": "a calculated one from the Alexandria database", "space_group": "P-62m", "cell": {"a": 7.33, "c": 3.53}, "sites": [["Pd", "3f", 0.3837, 0, 0], ["Pd", "3g", 0.7189, 0, 0.5], ["In", "1a", 0, 0, 0], ["Te", "2d", "1/3", "2/3", 0.5]]}}, "notes_on_the_results": {"notes": ["Through its 4 Te, Pd1 shares edges with 8 Pd, and corners with 16 Pd (Pd–Te–Pd 68 to 140°). Through its 2 Te, Pd2 shares edges with 2 Pd, and corners with 12 Pd (Pd–Te–Pd 68 to 140°). That count leaves out In.", "The formation energy is relative to fcc Pd (ferromagnetic in r²SCAN, unlike the real metal; the moments lower that metal by about 10 meV per Pd atom), tetragonal In and trigonal Te.", "No lower state came from starting with parallel spins."]}, "run_times": {"relaxation_and_ground_state": ["The learned potential PET-MAD, first guess at the structure, which DFT may not use (9 atoms): 19 s on 4 vCPUs (AMD EPYC).", "r²SCAN single point, 5 runs (9 atoms): from 13 s (63 k-points, spin-polarised) to 31 s (686 k-points) on 4 vCPUs (Intel Xeon), summing to 1.8 min.", "r²SCAN relaxation, 2 runs (9 atoms): 29 s (270 k-points, 4 steps) and 41 s (275 k-points, 7 steps) on 4 vCPUs (Intel Xeon).", "r²SCAN single point with band energies (9 atoms, 396 k-points, bands at 132 k-points): 27 s on 16 vCPUs (Intel Xeon).", "r²SCAN single point with density of states (9 atoms, 128 k-points, 1,024-point k-mesh for the density of states): 33 s on 4 vCPUs (Intel Xeon).", "r²SCAN+SOC single point with density of states (9 atoms, 128 k-points, 1,024-point k-mesh for the density of states): 35 s on 16 vCPUs (Intel Xeon).", "Together these used 32 vCPU-minutes."]}}